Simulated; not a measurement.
{"formula": "Nb2Ir2GaSb", "space_group": "I-42d", "property": "refractive index and optical absorption", "method": {"name": "r²SCAN by independent particles, moved to HSE06's gap, without excitons, local fields, phonons or spin–orbit coupling", "program": "dft", "known_error": "In our tests on 54 crystals with direct gaps over 1.2 eV, it missed the refractive index measured below the gap by 3% on average, while Abbe numbers were about a quarter too high, and absorption near the edge was often only half the measured."}, "notes": ["If p, d or f levels of Ir and Sb form a band edge, spin–orbit coupling mixes them, which can brighten a weak or forbidden transition, though not one that parity forbids, and can shrink the spread between polarisations.", "The onsets share the error of HSE06's gap. In our tests on nine compounds of Pd, Pt or Ir without moments, none an oxide, fluoride or chloride, HSE06 missed the measured gap by 0.3 eV on average, either way.", "The remaining notes are on the crystal's structure and ground state.", "In an intermetallic compound, boride, carbide or silicide of a transition metal, the gap in r²SCAN can be too wide as well as too narrow."], "caution": "Some of these results are doubtful; see the notes after them.", "structure": {"cell": {"a": 6.107, "c": 12.198}, "sites": [["Nb", "8c", 0, 0, 0.2445], ["Ir", "8d", 0.2458, 0.25, 0.125], ["Ga", "4a", 0, 0, 0], ["Sb", "4b", 0, 0, 0.5]], "relaxed_in": "r²SCAN", "starting_structure": "a calculated one from the Open Quantum Materials Database"}, "values": {"refractive_index_at_long_wavelengths": 4.23, "electronic_permittivity": 17.9, "refractive_index_at_589_nm": 5.8, "refractive_index_at_589_nm_by_polarisation": {"across c": 5.86, "along c": 5.69}, "birefringence_at_long_wavelengths": 0.012, "birefringence_at_589_nm": 0.172, "abbe_number": null, "onset_of_direct_absorption_at_1_per_μm_eV": 1.44, "onset_above_band_gap_eV": 0.47, "onset_of_direct_absorption_at_10_per_μm_eV": 2.07, "direct_absorption_at_589_nm_per_μm": 13, "efficiency_of_an_ideal_solar_cell_0.5_μm_thick_by_direct_absorption_percent": 20.6}, "ground_state": {"method": "r²SCAN", "program": "dft", "energy_above_hull_meV_per_atom": 0, "magnetic_order": "none"}, "notes_on_the_results": {"notes": ["Every transition is moved up by 0.42 eV, which makes the least direct gap 0.97 eV, as in HSE06. That is also its band gap.", "The transition across r²SCAN's least direct gap, at Γ, is weak: its Kane energy 2|p|²/m is 0.22 eV, as a mean over polarisations (0.32 across c and 0.00 along c). That is summed over the 2 transitions within about 0.03 eV of the lowest. The first transition at that point whose mean Kane energy is 1 eV or more lies 1.01 eV higher.", "Direct absorption that is under 1 per μm, but can still matter in a thick piece, begins at the least direct gap of 0.97 eV.", "Some polarisation reaches 1 per μm at 1.42 eV, and at 1.65 eV all of them do, a spread of 0.22 eV. By axis, it is first reached at 1.42 eV across c and 1.65 eV along c.", "Up to 8 eV, the mean ε₂, smoothed, has peaks of 29 at 2.7 eV and 19 at 5.0 eV.", "Light of 589 nm lies above the direct gap, so the index there is the real part of a complex one, which we haven't tested and which can change fast with the wavelength. The mean index rises by 0.7092 from 656 to 486 nm, for an Abbe number of 6.8, which doesn't count, since the crystal absorbs at or near those wavelengths.", "Sunlight (AM1.5G) offers 49.7 mA/cm² above the band gap of 0.97 eV, of which a film 500 nm thick on a mirror, with no reflection at its front, absorbs 33.1. With only the radiative loss of a perfect absorber with that gap, a film's efficiency would be 20.6%."]}, "run_times": {"this_property": ["HSE06 single point with band energies (12 atoms, 75 k-points, bands at 5 k-points): 43 s on 16 vCPUs (AMD EPYC).", "r²SCAN single point with independent-particle optics, 2 runs (12 atoms, 147 k-points): 33 s (1 k-point for the optics, 58 empty bands) and 10 min (85 empty bands) on 4 vCPUs (AMD EPYC).", "Together these used 54 vCPU-minutes."]}}